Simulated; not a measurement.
{"formula": "Ca2Pt4Ga3Al", "space_group": "P-4m2", "property": "Bader charges", "method": {"name": "r²SCAN, with Bader's analysis of the density", "program": "our DFT code", "known_error": "In our tests on over 100 crystals, our DFT code's and VASP's mean charges of an element differed by 0.01 e in the median, and by about 0.3 e at most, in perchlorates, where our DFT code's match a calculation with all the electrons."}, "notes": ["Sites are numbered by element in the order of the structure's list, and are given only where an element's atoms differ by 0.05 e or more.", "A Bader charge is not an oxidation state: in a salt it's usually smaller, and in an alloy it also counts how the atoms share the space.", "Our own script averages the atoms' charges, and gives any maximum of the density on a bond between two like atoms of a non-metal or metalloid to those atoms.", "Electrons between the atoms, as in an electride, count as an atom's unless the density has a maximum there.", "The values leave out spin–orbit coupling."], "values": {"mean_charges_e": {"Ca": 1.45, "Pt": -1.54, "Ga": 0.45, "Al": 1.9}, "charges_of_unlike_sites_e": {"Pt1": -0.91, "Pt2": -0.91, "Pt3": -2.17, "Ga1": 0.49, "Ga2": 0.43}, "mean_basin_volumes_Å3": {"Ca": 13.4, "Pt": 26.7, "Ga": 14.7, "Al": 7.2}}, "structure": {"cell": {"a": 4.124, "c": 10.874}, "sites": [["Ca", "2g", 0, 0.5, 0.248], ["Pt", "1a", 0, 0, 0], ["Pt", "1b", 0.5, 0.5, 0], ["Pt", "2g", 0, 0.5, 0.6354], ["Ga", "1c", 0.5, 0.5, 0.5], ["Ga", "2g", 0, 0.5, 0.8658], ["Al", "1d", 0, 0, 0.5]], "relaxed_in": "r²SCAN", "starting_structure": "a calculated one from the Alexandria database"}, "ground_state": {"method": "r²SCAN", "program": "our DFT code", "energy_above_hull_meV_per_atom": 0, "magnetic_order": "none"}, "run_times": {"this_property": ["Our DFT code, r²SCAN single point with Bader charges (10 atoms, 486 k-points): 41 s on 4 vCPUs (AMD EPYC)."]}}